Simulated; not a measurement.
{"formula": "La2RuAgIn", "space_group": "P2_1/m", "property": "optical response and colour of a metal", "method": {"name": "r²SCAN", "program": "dft", "known_error": "In our tests on 21 metals, its reflectance near 633 nm missed the measured one by 4 percentage points in the median, but by 19 to 28 in copper, TiN and AuAl₂, and in an earlier test by 38 in VN."}, "notes": ["The spectrum is that of independent particles, without local fields or spin–orbit coupling. The free electrons' damping isn't calculated, but taken as 0.1 eV. The transitions between bands are smeared by 0.1 eV, and their lifetimes, which would smooth peaks and dips, are left out.", "A reflectance is a flat surface's at normal incidence, and the colour is that of its mirror reflection in daylight. They and ε are means over polarisations. The film is free-standing and has that mean ε, and the sunlight is AM1.5G. The sphere is far smaller than the wavelength, and a value for a range is a mean over photon energy.", "r²SCAN puts the filled d bands of Ag too high, so any transitions from them begin too low, in a true metal by some tenths of an eV. r²SCAN misplaces the f levels of La, so the transitions from or to them are unreliable.", "The lowest plasmon is taken as the first energy at which ε₁ rises through zero with an ε₂ under 2, or under 5 if that zero is sharp. The strongest peak of energy loss can lie far higher. Over 8 eV ε₁ often grazes zero, so the plasmon can be many eV wide, and another zero could have counted. Its energy hasn't been tested against measurement."], "values": {"unscreened_plasma_energy_of_free_electrons_eV": 2.65, "least_unscreened_plasma_energy_over_polarisations_eV": 2.41, "polarisation_of_plasmon_and_onset": "in the direction in which the crystal conducts best", "lowest_plasmon_eV": 11.62, "interband_onset_eV": null, "reflectance_percent": {"450 nm": 53, "550 nm": 54, "633 nm": 56, "650 nm": 56}, "permittivity_at_633_nm": {"ε1": -2.1, "ε2": 21}, "interband_ε2": {"0.5 eV": 76, "0.75 eV": 47, "1 eV": 36, "1.25 eV": 30, "1.5 eV": 27, "2 eV": 20, "3 eV": 13, "5 eV": 6.9}, "plasmonic_quality_−ε1/ε2_at_633_nm": 0.1, "colour_CIELAB": {"L*": 79, "a*": 1, "b*": 1, "C*": 2}, "sunlight_absorbed_by_an_opaque_piece_percent": 42, "daylight_through_a_10_nm_film_percent": 24, "width_of_hyperbolic_range_eV": 0.0, "absorption_of_a_small_sphere_in_water_um2_per_um3": {"400 to 700 nm": 16, "700 to 1350 nm": 5.3}, "mean_interband_ε2_from_800_to_2500_nm": 40}, "structure": {"cell": {"a": 7.954, "b": 4.176, "c": 8.378, "beta": 109.69}, "sites": [["La", "2e", 0.0345, 0.25, 0.2384], ["La", "2e", 0.6523, 0.25, 0.382], ["Ru", "2e", 0.1127, 0.25, 0.6301], ["Ag", "2e", 0.6702, 0.25, 0.8082], ["In", "2e", 0.3397, 0.25, 0.9555]], "relaxed_in": "r²SCAN", "starting_structure": "a calculated one from the Alexandria database"}, "ground_state": {"method": "r²SCAN", "program": "dft", "energy_above_hull_meV_per_atom": 44, "magnetic_order": "none"}, "notes_on_the_results": {"notes": ["The free electrons' plasma energy is 2.65 eV (2.8 along b, 2.8 at 26° from a and 2.4 at 46° from c). The plasmon is given for light polarised in the direction in which the crystal conducts best. With the transitions between bands, the lowest plasmon lies at 11.62 eV, where that polarisation's ε₁ rises through zero and ε₂, with the free electrons' part, is 0.74.", "For light polarised in the direction in which the crystal conducts best, the ε₂ of the transitions between bands is already over 1 at 0.3 eV, the lowest energy that is looked at, so no onset is given. A clear window, in which it stays under 1 just above the plasmon, is looked for only where the plasmon lies under 5 eV.", "At 633 nm, by axis, ε is −7.2 + 24i along b, −1.0 + 19i at 7° from c and 2.0 + 20i nearly perpendicular to the bc plane. Depending on the polarisation, the reflectance runs from 52 to 63%, a contrast of 11 points.", "The absorption of a small sphere of it in water has no strong, clear peak between 0.5 and 5 eV, but rises to 75 μm² per μm³ by 5 eV. The sphere's plasmon needs ε₁ near −3.5 and a small ε₂.", "From 1.31 eV to 2.69 eV, ε₁ is negative for one polarisation and positive for another, and that is the widest of several such stretches. But to count as hyperbolic it has to be larger in size than ε₂ in both, and no such range is 0.05 eV wide. Within that stretch it comes nearest at 1.72 eV, where ε is −8.2 + 27i along b and 3.5 + 19i at 49° from a."]}, "run_times": {"this_property": ["r²SCAN single point with independent-particle optics (10 atoms, 252 k-points, 203 bands, k·p interpolation between the k-points): 98 s on 16 vCPUs (AMD EPYC)."]}}